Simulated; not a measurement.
{"formula": "YRh6Ge4", "space_group": "P-6m2", "property": "Bader charges", "method": {"name": "r²SCAN, with Bader's analysis of the density", "program": "our DFT code", "known_error": "In our tests on over 100 crystals, our DFT code's and VASP's mean charges of an element differed by 0.01 e in the median, and by about 0.3 e at most, in perchlorates, where our DFT code's match a calculation with all the electrons."}, "notes": ["Sites are numbered by element in the order of the structure's list, and are given only where an element's atoms differ by 0.05 e or more.", "A Bader charge is not an oxidation state: in a salt it's usually smaller, and in an alloy it also counts how the atoms share the space.", "Our own script averages the atoms' charges, and gives any maximum of the density on a bond between two like atoms of a non-metal or metalloid to those atoms.", "Electrons between the atoms, as in an electride, count as an atom's unless the density has a maximum there."], "values": {"mean_charges_e": {"Y": 1.81, "Rh": -0.48, "Ge": 0.27}, "charges_of_unlike_sites_e": {"Rh1": -0.39, "Rh2": -0.57, "Ge1": 0.47, "Ge2": 0.2}, "mean_basin_volumes_Å3": {"Y": 14.8, "Rh": 16.8, "Ge": 13.4}}, "structure": {"cell": {"a": 7.15, "c": 3.816}, "sites": [["Y", "1a", 0, 0, 0], ["Rh", "3j", 0.5333, 0.4667, 0], ["Rh", "3k", 0.199, 0.801, 0.5], ["Ge", "1c", "1/3", "2/3", 0], ["Ge", "3k", 0.8031, 0.1969, 0.5]], "relaxed_in": "r²SCAN", "starting_structure": "a calculated one, made by putting other elements into a structure from the Materials Project or the Crystallography Open Database and relaxing it with the learned potential PET-OMat"}, "ground_state": {"method": "r²SCAN", "program": "our DFT code", "energy_above_hull_meV_per_atom": 0, "magnetic_order": "none"}, "run_times": {"this_property": ["Our DFT code, r²SCAN single point with Bader charges (11 atoms, 637 k-points): 49 s on 4 vCPUs (AMD EPYC)."]}}